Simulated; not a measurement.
{"formula": "Ti3MoMn", "space_group": "Cmcm", "property": "electric field gradients and quadrupole couplings", "method": {"name": "r²SCAN", "program": "dft", "known_error": "In our tests on 74 crystals, none a known magnet or with a U, 83 quadrupole couplings lay typically 10% from the measured ones, but small ones can be far off, and in four salts with nearly degenerate d orbitals Fe's Mössbauer splittings were mostly 1.6 to 3 times too large."}, "notes": ["The gradients are for atoms at rest. Vzz is the tensor's principal value of largest size. A coupling is the size of eQVzz/h, for the isotope's tabulated quadrupole moment Q (Stone, IAEA, INDC(NDS)-0833, 2021). A site's number counts its element's sites in the structure's order.", "The gradients are those of the magnetic state, whose order, uneven filling of the orbitals or slight distortion can give a site a gradient or an asymmetry that the structure's symmetry forbids. Where it makes a site's atoms differ, the largest is given. An NQR line leaves out the hyperfine field of that order, which would split it.", "The remaining notes are on the crystal's structure and ground state.", "r²SCAN can give a metal moments that are too large, or that the real one lacks, and can choose the wrong order."], "caution": "Some of these results are doubtful; see the notes after them.", "structure": {"cell": {"a": 4.483, "b": 15.963, "c": 4.424}, "sites": [["Ti", "4c", 0, 0.0529, 0.25], ["Ti", "4c", 0, 0.2506, 0.25], ["Ti", "4c", 0, 0.4425, 0.25], ["Mo", "4c", 0, 0.6517, 0.25], ["Mn", "4c", 0, 0.8493, 0.25]], "relaxed_in": "r²SCAN", "starting_structure": "a calculated one from the Alexandria database"}, "values": {"sites": {"Ti1": {"Vzz_1e21_V_per_m2": -1.81, "asymmetry": 0.22, "isotope": "49Ti", "quadrupole_coupling_size_MHz": 10.8, "highest_NQR_line_MHz": 2.3}, "Ti2": {"Vzz_1e21_V_per_m2": -0.22, "asymmetry": 0.91, "isotope": "49Ti", "quadrupole_coupling_size_MHz": 1.33, "highest_NQR_line_MHz": 0.26}, "Ti3": {"Vzz_1e21_V_per_m2": 0.98, "asymmetry": 0.37, "isotope": "49Ti", "quadrupole_coupling_size_MHz": 5.84, "highest_NQR_line_MHz": 1.23}, "Mo": {"Vzz_1e21_V_per_m2": -1.19, "asymmetry": 0.33, "isotope": "95Mo", "quadrupole_coupling_size_MHz": 0.631, "highest_NQR_line_MHz": 0.185}, "Mn": {"Vzz_1e21_V_per_m2": -0.89, "asymmetry": 0.52, "Vzz_axis": "at 22° to its shortest bond (to Ti)", "isotope": "55Mn", "quadrupole_coupling_size_MHz": 7.08, "highest_NQR_line_MHz": 2.03}}}, "ground_state": {"method": "r²SCAN", "program": "dft", "energy_above_hull_meV_per_atom": 30, "magnetic_order": "antiferromagnetic"}, "notes_on_the_results": {"notes": ["By Löwdin's projections, Mn's d orbitals hold 5.60 electrons, and dxy + dx²−y² − (dxz + dyz)/2 − dz² is −0.03, with z along the axis of Vzz. These counts move charge from anions to cations, so they compare only between sites with like neighbours, and to about 0.03 electron. A positive imbalance makes Vzz more positive, but uneven p orbitals, which aren't counted, often outweigh it.", "At Ti1, Ti2, Ti3 and Mo, a coarser mesh of k-points may change the gradient by up to a quarter, or by 0.04 × 10²¹ V/m² where it is small.", "Where the asymmetry is near 1, Vzz's sign and axis say little.", "The remaining notes are on the crystal's structure and ground state.", "A non-collinear magnetic order, of which none was calculated, is likely to be lower.", "In its magnetic order, a distortion strains the crystal by up to 0.2% and shifts atoms by up to 0.02 Å, which is averaged out in the structure that is given."]}, "run_times": {"this_property": ["r²SCAN single point with electric field gradients, 2 runs (20 atoms, spin-polarised): 81 s (616 k-points) and 2.3 min (294 k-points) on 16 vCPUs.", "r²SCAN single point (20 atoms, 294 k-points, spin-polarised): 57 s on 16 vCPUs (AMD EPYC).", "Together these used 74 vCPU-minutes."]}}